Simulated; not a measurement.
{"formula": "SrCaPd2", "space_group": "P4/mmm", "property": "optical response and colour of a metal", "method": {"name": "r²SCAN", "program": "dft", "known_error": "In our tests on 21 metals, its reflectance near 633 nm missed the measured one by 4 percentage points in the median, but by 19 to 28 in copper, TiN and AuAl₂, and in an earlier test by 38 in VN."}, "notes": ["The spectrum is that of independent particles, without local fields or spin–orbit coupling. The free electrons' damping isn't calculated, but taken as 0.1 eV. The transitions between bands are smeared by 0.1 eV, and their lifetimes, which would smooth peaks and dips, are left out.", "A reflectance is a flat surface's at normal incidence, and the colour is that of its mirror reflection in daylight. They and ε are means over polarisations. The film is free-standing and has that mean ε, and the sunlight is AM1.5G. The sphere is far smaller than the wavelength, and a value for a range is a mean over photon energy.", "The lowest plasmon is taken as the first energy at which ε₁ rises through zero with an ε₂ under 2, or under 5 if that zero is sharp. The strongest peak of energy loss can lie far higher. Over 8 eV ε₁ often grazes zero, so the plasmon can be many eV wide, and another zero could have counted. Its energy hasn't been tested against measurement."], "values": {"unscreened_plasma_energy_of_free_electrons_eV": 3.54, "least_unscreened_plasma_energy_over_polarisations_eV": 3.19, "polarisation_of_plasmon_and_onset": "across c", "lowest_plasmon_eV": 9.55, "interband_onset_eV": null, "reflectance_percent": {"450 nm": 48, "550 nm": 61, "633 nm": 68, "650 nm": 69}, "permittivity_at_633_nm": {"ε1": -10, "ε2": 11}, "interband_ε2": {"0.5 eV": 37, "0.75 eV": 35, "1 eV": 40, "1.25 eV": 36, "1.5 eV": 23, "2 eV": 9.8, "3 eV": 5.5, "5 eV": 3.7}, "plasmonic_quality_−ε1/ε2_at_633_nm": 0.97, "colour_CIELAB": {"L*": 82, "a*": 2, "b*": 12, "C*": 13}, "sunlight_absorbed_by_an_opaque_piece_percent": 37, "daylight_through_a_10_nm_film_percent": 44, "width_of_hyperbolic_range_eV": 0.0, "absorption_of_a_small_sphere_in_water_um2_per_um3": {"400 to 700 nm": 35, "700 to 1350 nm": 4.7}, "mean_interband_ε2_from_800_to_2500_nm": 35}, "structure": {"cell": {"a": 5.105, "c": 3.601}, "sites": [["Sr", "1a", 0, 0, 0], ["Ca", "1c", 0.5, 0.5, 0], ["Pd", "2e", 0, 0.5, 0.5]], "relaxed_in": "r²SCAN", "starting_structure": "a calculated one from the Alexandria database"}, "ground_state": {"method": "r²SCAN", "program": "dft", "energy_above_hull_meV_per_atom": 67, "magnetic_order": "none"}, "notes_on_the_results": {"notes": ["The free electrons' plasma energy is 3.54 eV (3.7 across c and 3.2 along c). The plasmon is given for light polarised across c, where the crystal conducts best. That polarisation's ε₁ first rises through zero at 0.72 eV, but with an ε₂ of 39 that is too damped to count as a plasmon. The lowest zero that is sharp, or has little loss, is the plasmon at 9.55 eV.", "Up to 8 eV, the mean ε₂ of the transitions between bands has a local peak of 5.1 at 6.2 eV. For light polarised across c, the ε₂ of the transitions between bands is already over 1 at 0.3 eV, the lowest energy that is looked at, so no onset is given. A clear window, in which it stays under 1 just above the plasmon, is looked for only where the plasmon lies under 5 eV.", "Between 0.5 and 5 eV, a small sphere of it in water absorbs with its most prominent peak at 4.24 eV, where its cross-section for each volume is 72 μm² per μm³ and ε is −0.42 + 3.5i. The sphere's plasmon needs ε₁ near −3.5 and a small ε₂.", "From 6.30 eV to 6.75 eV, ε₁ is negative for one polarisation and positive for another, and that is the widest of several such stretches. But to count as hyperbolic it has to be larger in size than ε₂ in both, and no such range is 0.05 eV wide. Within that stretch it comes nearest at 6.64 eV, where ε is −0.43 + 4.5i across c and 0.63 + 5.1i along c.", "The remaining notes are on the crystal's structure and ground state.", "Another structure of this formula, one from Alexandria in space group Amm2, lies 51 meV per atom below the crystal."]}, "run_times": {"this_property": ["r²SCAN single point with independent-particle optics (4 atoms, 576 k-points, 288-point k-mesh for the optics, 77 bands, k·p interpolation between the k-points): 48 s on 4 vCPUs (Intel Xeon)."]}}